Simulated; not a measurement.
{"step": "H2* → 2 H*", "face": "ScSi(010)", "about": "Part of a network of reactions for the thermal atomic layer deposition of ScSi on itself. The slab was cut from the crystal at rev-vdW-DF2's lattice (a = 3.975, b = 9.870, c = 3.658 Å), and is 7.6 Å thick, with its lowest 50% of atoms held and Sc and Si outermost. In rev-vdW-DF2 it had the lowest surface energy of 26 endings of 9 low-index faces that aren't polar, each in its smallest cell, at chemical potentials midway between those of the film's equilibria with its two neighbouring solids. In rev-vdW-DF2's tests of this slab with Cl, CO and an adatom, a finer k-mesh than the energies' moved an energy of adsorption by up to 0.01 eV (0.6%), a wider cell (where the site was the same) by 0.007 eV (0.3%), and more held layers by 0.02 eV (1.1%), where the percentages are of those energies' mean size. Its low work function can bring the program's warning of density in the vacuum, but 7.5 Å more vacuum moved the energies of HN(CH₃)₂, CH₃ and Br by at most 0.001 eV (0.1% of their binding).", "method": "Plane-wave PAW DFT in our DFT code. rev-vdW-DF2 made the structures and vibrations, from starts that learned potentials proposed, and r²SCAN+rVV10, optB88-vdW and RPBE are single points on those structures. optB88-vdW is close kin to rev-vdW-DF2, so their agreement shows little, and RPBE has no dispersion, so it binds large fragments too weakly. A star marks what is adsorbed. Each fragment is alone in its cell on a clean face, where a film that grows is crowded and rough. Energies are electronic, with no zero-point energy unless they say so. The slab is Sc32Si32, with its lowest 32 atoms held, in a cell of 1.16 nm² by 22.5 Å, with a dipole correction. Its k-mesh is 2×2 shifted for structures and 3×3 for energies, which are extrapolated from a Gaussian smearing of 0.2 eV. Each energy had a search for lower electronic states. rev-vdW-DF2's also tested for a magnet, and the other methods have spin only where it found one. Wavenumbers are with the slab held still, so by the reduced mass the stretch of a bond to one of its atoms is too low, by up to about half where that atom is much the lighter. Reactants and products are each at their lowest found, and apart, from runs that aren't among those timed here. For a metal complex that any cycle doses, a whole silane, H2, O2, O3 and N2O, that is only among the forms in which it lands from the gas. Free molecules and solids were relaxed in rev-vdW-DF2 too, in cells and meshes of their own, and each method has one cutoff for them and the slab. Atoms count as bonded within 1.22 times the sum of their covalent radii plus 0.1 Å, and hollows of different stacking aren't told apart.", "search": "The learned potential PET-MAD began 18 scans and 40 guesses with the bonds half made, and refined the lowest, which it also tried at 24 other places. Another learned potential climbed from 32 copies of the lowest tops. DFT tried 4 of the lowest paths, and a lower one may exist. Moves between sites and conformers are taken to be faster than the step. One calculator jumped between all these structures, which is the likely cause of any warning on its trajectory's energy.", "known_errors": ["Against 15 barriers of small molecules on Ru, Rh, Ir and NiAl, derived from measurements (three are those of functionals that match molecular beams, one of them RPBE), the mean absolute error was 0.41 eV (46% of the mean size) in rev-vdW-DF2, 0.50 (55%) in r²SCAN+rVV10, 0.35 (39%) in optB88-vdW and 0.16 (18%) in RPBE. On average rev-vdW-DF2 put the 7 from the gas 0.56 eV (77%) too low, the 5 splittings on the surface 0.29 eV (31%) too low and the 3 recombinations 0.28 eV (22%) too high. In rev-vdW-DF2, 29 differences between them of over 0.2 eV (0.87 on average) were 58% off, and 86% had the right sign. So rev-vdW-DF2 missed our pass mark (0.2 eV and 25%, with differences under 50% off and 85% right in sign). RPBE met it. Trends between faces are barely tested. No measured case had a halogen, a precursor or a large ligand, or was on Mo or a silicide.", "A random 162 steps were searched again on PET-MAD alone, about three times as hard and from another seed. In rev-vdW-DF2 its top was over 0.1 eV lower (about 14% of a typical barrier) in 24, and that much higher in 11. Only 10 of the lower ones were converged saddles that lead to the products, and those were at most 0.5 eV lower.", "As a test of the program alone, VASP made r²SCAN+rVV10 single points on the same structures for 1099 steps of smaller fragments without spin. Its barriers differed from our DFT code's by a mean 0.004 eV (0.6% of their mean size), and by at most 0.03."], "outcome": "The top is a saddle that was converged on DFT's forces, with a negative curvature along its mode. DFT relaxations from its two sides gave the structures before and after it. Those could stop at 0.05 eV/Å, so either may be a shelf and no true minimum.", "top_above_the_reactants_eV": {"rev-vdW-DF2": 0.59, "r²SCAN+rVV10": 0.59, "optB88-vdW": 0.59, "RPBE": 0.64, "range": "0.05 eV, 8% of their mean size (0.00 eV without RPBE)"}, "top_above_the_free_molecule_eV": {"rev-vdW-DF2": 0.37, "r²SCAN+rVV10": 0.35, "optB88-vdW": 0.37, "RPBE": 0.59, "range": "0.24 eV, 57% of their mean size (0.02 eV without RPBE)", "signs": "agree"}, "reaction_energy_eV": {"rev-vdW-DF2": -0.55, "r²SCAN+rVV10": -0.62, "optB88-vdW": -0.6, "RPBE": -0.55, "range": "0.07 eV, 12% of their mean size (0.07 eV without RPBE)", "signs": "agree"}, "rates": {"about": "By transition-state theory, at kT/h over the highest in free energy of the top and the two sides, with no tunnelling, diffusion or count of equivalent paths. Where two fragments meet, a constant is per site, and is to be multiplied by both coverages. The adsorbate's atoms vibrate harmonically on a rigid slab, with imaginary modes and those under 50 cm⁻¹ raised to that, which understates the entropy of what is loosely bound.", "°C": [200, 300, 400], "forward": {"rev-vdW-DF2_zero_point_change_to_the_top_eV": -0.13, "rev-vdW-DF2_prefactor_over_the_top_at_300_°C_per_s": "1.6e+12", "log10_rate_constant_per_s": {"rev-vdW-DF2": [7.3, 8.2, 8.8], "r²SCAN+rVV10": [7.3, 8.1, 8.7], "optB88-vdW": [7.3, 8.1, 8.7], "RPBE": [6.7, 7.7, 8.3], "range": [0.6, 0.5, 0.5], "range_without_RPBE": [0.0, 0.1, 0.1]}}, "backward": {"rev-vdW-DF2_zero_point_change_to_the_top_eV": -0.07, "rev-vdW-DF2_prefactor_over_the_top_at_300_°C_per_s": "3.2e+13", "log10_rate_constant_per_s": {"rev-vdW-DF2": [2.1, 4.2, 5.7], "r²SCAN+rVV10": [1.3, 3.5, 5.1], "optB88-vdW": [1.5, 3.7, 5.2], "RPBE": [1.5, 3.7, 5.2], "range": [0.8, 0.7, 0.6], "range_without_RPBE": [0.8, 0.7, 0.6]}}, "from_the_gas": {"about": "Of an ideal gas that is trapped at every collision, and then either leaves or takes this step, on 15 sites a nm².", "collisions_per_site_and_s_at_10_Pa": [57000.0, 52000.0, 48000.0], "log10_chance_per_collision": {"rev-vdW-DF2": [-4.6, -3.9, -3.5], "r²SCAN+rVV10": [-4.4, -3.8, -3.4], "optB88-vdW": [-4.5, -3.9, -3.5], "RPBE": [-6.9, -5.9, -5.2], "range": [2.5, 2.1, 1.8], "range_without_RPBE": [0.2, 0.1, 0.1]}}}, "in_rev-vdW-DF2": {"apart": {"H2*": "H to 1 Sc (×2)", "H*": "H to 2 Sc"}, "along_the_path": {"before": {"eV_against_the_top_on_the_structures_mesh": -0.54, "parting_H1–H2_Å": 0.77, "bonded": "H to 1 Sc"}, "top": {"eV_against_the_top_on_the_structures_mesh": 0.0, "parting_H1–H2_Å": 1.36, "bonded": "H to 1 Sc; H to 2 Sc"}, "after": {"eV_against_the_top_on_the_structures_mesh": -0.22, "parting_H1–H2_Å": 2.53, "bonded": "H to 1 Sc; H to 2 Sc"}}, "at_the_top": {"bonds_to_the_slab_Å": {"H1–Sc(s)": [1.91], "H2–Sc(s)": [1.96, 2.25]}, "bader_charge_e": -0.79, "bader_charges_e": {"H1": -0.45, "H2": -0.34}, "work_function_eV": {"clean": 2.93, "with_it": 3.33}, "d_band_centre_of_the_bonded_atoms_when_clean_eV": 1.38, "largest_move_of_a_slab_atom_Å": 0.18, "wavenumbers_cm-1": "952i 159 431 512 1170 1337", "structure_Å": "H1 0.00 0.00 1.91; H2 -0.76 0.69 1.01; Sc(s) 0.54 -0.49 0.14; Sc(s) -2.25 2.07 0.04"}}, "run_times": ["a search for a fragment's poses with the learned potential PET-MAD (66 atoms): 114 s on 16 vCPUs (AMD EPYC).", "a search for a step's saddles with the learned potential PET-MAD (66 atoms): 315 s on 16 vCPUs (Intel Xeon).", "rev-vdW-DF2 search for a saddle and its ends in our DFT code, with the learned potential PET-MAD choosing the steps, 2 runs (66 atoms): 343 to 399 s each on 16 vCPUs (AMD EPYC).", "rev-vdW-DF2 relaxation of a slab in our DFT code (64 atoms): 66 s on 16 vCPUs (Intel Xeon).", "rev-vdW-DF2 single point on a slab in our DFT code, with a search for lower electronic states, 3 runs (64 to 66 atoms): 38 to 396 s each on 16 vCPUs (AMD EPYC, Intel Xeon).", "r²SCAN+rVV10 single point on a slab in our DFT code, with a search for lower electronic states, 2 runs (64 to 66 atoms): 184 to 267 s each on 16 vCPUs (Intel Xeon).", "optB88-vdW single point on a slab in our DFT code, with a search for lower electronic states, 2 runs (64 to 66 atoms): 47 to 81 s each on 16 vCPUs (AMD EPYC, Intel Xeon).", "RPBE single point on a slab in our DFT code, with a search for lower electronic states, 2 runs (64 to 66 atoms): 60 to 205 s each on 16 vCPUs (Intel Xeon).", "searches for saddles and their ends with a learned potential, and not DFT (66 atoms): 12 s on one shared H100.", "rev-vdW-DF2 force constants of an adsorbate by finite differences in our DFT code (66 atoms): 211 s on 16 vCPUs (Intel Xeon)."]}